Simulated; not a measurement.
{"formula": "SrIr4Sn6", "space_group": "I-42m", "property": "orbital make-up of the electronic states", "method": {"name": "r²SCAN, with Löwdin's projections of the states", "program": "our DFT code", "known_error": "In our tests on 61 crystals, our DFT code and VASP agreed within 0.05 eV on a centre and 1 point on a share nine times in ten, but another choice of orbitals often changes a share by 10 to 60% of itself, and typically moves a centre by 0.1 eV, or by 0.3 for an early metal's d and 0.7 for a metal's p."}, "notes": ["Our DFT code projects the states on free atoms' orbitals, made orthogonal by Löwdin's method, and our own script averages over energy, so counts and shares are approximate.", "A shell's centre is the mean energy of the middle 80% of its filled states, over all its element's atoms, and its marks are the means around their 10% and 90% points. Its count includes its share of the bonds, so a formally empty shell has one too.", "Energies are from the Fermi level, and states are counted down to −12 eV, or −17 for Sn 5s and Sn 5p. A shell may have gaps between its marks, so its centre is a mean and needn't be a level. Weight in a distant band can pull a mark far out, and the centre too.", "Densities of states are of both spins, and are converged to about 5%, except beside narrow peaks and in dips. Those at the Fermi level are averaged over about 0.1 eV, so beside a steep edge they take in its tail.", "The rest of the states lies in shells that aren't named, such as most elements' outer s, or in no orbital, as between the atoms. Most metals' empty p shells aren't projected on, so their neighbours' counts and shares take in part of that weight.", "The empty d shell of Sr is projected on for the shares, and not for the counts.", "The d shell of Sr is wide enough to take in part of the neighbours' states, so its weight at the Fermi level can be too high.", "These states are calculated without spin–orbit coupling, which would split Ir 5d and Sn 5p."], "values": {"filled_shells": {"Ir 5d": {"electrons_per_atom": 8.2, "centre_eV": -3.27, "lower_mark_eV": -5.7, "upper_mark_eV": -1.8}, "Sn 5s": {"electrons_per_atom": 1.5, "centre_eV": -8.13, "lower_mark_eV": -10.4, "upper_mark_eV": -3.6}, "Sn 5p": {"electrons_per_atom": 2.6, "centre_eV": -3.82, "lower_mark_eV": -7.7, "upper_mark_eV": -1.2}}, "states_at_the_fermi_level_per_eV_per_atom": 0.19, "mean_states_per_eV_per_atom_in_ranges_from_the_fermi_level": {"−1.5 to 0 eV": 0.27, "−0.3 to 0 eV": 0.21, "0 to 0.3 eV": 0.18, "0 to 1.5 eV": 0.47}, "shares_at_the_fermi_level_percent": {"Sn 5p": 48, "Ir 5d": 35, "Sr 4d": 6, "Sn 5s": 5, "the rest": 6}, "states_at_the_fermi_level_per_eV_per_atom_of_its_element": {"Sr 4d": 0.12, "Ir 5d": 0.19, "Sn 5s": 0.019, "Sn 5p": 0.17}}, "structure": {"cell": {"a": 7.044, "c": 9.684}, "sites": [["Sr", "2a", 0, 0, 0], ["Ir", "8i", 0.1793, 0.1793, 0.419], ["Sn", "4c", 0, 0.5, 0], ["Sn", "8i", 0.1694, 0.1694, 0.7002]], "relaxed_in": "r²SCAN", "starting_structure": "a calculated one, made by putting other elements into a structure from the Materials Project or the Crystallography Open Database and relaxing it with the learned potential PET-OMat"}, "ground_state": {"method": "r²SCAN", "program": "our DFT code", "energy_above_hull_meV_per_atom": 0, "magnetic_order": "none"}, "notes_on_the_results": {"notes": ["Within 1.5 eV of the Fermi level the density of states, per eV and atom and averaged over about 0.1 eV, is highest (0.70) at +1.30 eV. Within 1.5 eV of the Fermi level it is lowest (0.11) at −0.85 eV."]}, "run_times": {"this_property": ["Our DFT code, r²SCAN single point with density of states, 2 runs (11 atoms, 7×7×7 k-mesh, 13×13×13 k-mesh for the density of states): 55 to 71 s each on 16 vCPUs (AMD EPYC).", "Of these, the runs added for the analysis of the shells (methods run: r²SCAN) used 19 vCPU-minutes.", "Of these, the runs added for the analysis of the Fermi level (methods run: r²SCAN) used 15 vCPU-minutes.", "A calculation may also rest on runs that weren't added for it."]}}